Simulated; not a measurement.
{"formula": "Ca3V10O25", "space_group": "P1", "property": "effective masses", "method": {"name": "r²SCAN+U without spin–orbit coupling or phonons, as the bare bands' conductivity masses, averaged over each edge's carriers at 300 K", "program": "The DFT code and BoltzTraP2 26.3.1"}, "notes": ["A carrier's mass is the harmonic mean over directions.", "The distance to the next band is the least at one k-point, among the states within 0.1 eV of the edge.", "A density-of-states mass is that of one band with both spins which would hold as many carriers.", "The moments are held in their order, which a real crystal may have lost at 300 K. Another order, even of nearly the same energy, can halve or double a heavy mass.", "Values are capped at 50 mₑ. A heavier mass is only rough, and the interpolation's noise can make it far too light.", "These masses can depend strongly on the U, and with the same U two codes differed by a quarter in one of our tests. Real carriers in such a crystal may hop as small polarons, which are left out.", "Coordinates of k are in the reciprocal axes of the conventional cell.", "The remaining notes are on the crystal's structure and ground state.", "r²SCAN+U can choose the wrong magnetic order, or give one to a crystal that really has none.", "A U can give moments to a compound with one d electron that really has none, as it does the metal SrVO₃, and VO₂, whose ions really pair."], "caution": "Some of these results are doubtful; see the notes after them.", "values": {"electron_mass_mₑ": "over 50", "electron_masses_by_direction_mₑ": {"at 3° from a": "over 50", "at 15° from the normal to the ac plane": "over 50", "at 10° from the normal to the ab plane": "over 50"}, "electron_density_of_states_mass_mₑ": 11, "effective_density_of_conduction_states_at_300_K_per_cm3": 9.3e+20, "conduction_bottom_at": "zone-boundary point k = (0.5, 0.5, 0)", "distance_to_the_next_conduction_band_of_its_spin_eV": 0.01, "distance_to_the_conduction_bottom_of_the_other_spin_eV": 0.37, "hole_mass_mₑ": "over 50", "hole_masses_by_direction_mₑ": {"along a": 47, "at 5° from the normal to the ac plane": "over 50", "normal to the ab plane": "over 50"}, "hole_density_of_states_mass_mₑ": 8.6, "effective_density_of_valence_states_at_300_K_per_cm3": 6.4e+20, "valence_top_at": "zone-boundary point k = (0, 0, 0.5)", "distance_to_the_next_valence_band_of_its_spin_eV": 0.05, "distance_to_the_valence_top_of_the_other_spin_eV": 2.21}, "structure": {"cell": {"a": 6.153, "b": 9.06, "c": 17.662, "alpha": 85.18, "beta": 87.86, "gamma": 78.31}, "sites": [["Ca", "1a", 0, 0, 0], ["Ca", "1a", 0.0647, 0.0142, 0.6962], ["Ca", "1a", 0.2379, 1.0208, 0.4987], ["Ca", "1a", 0.6296, -0.0147, 0.3941], ["Ca", "1a", 0.7915, -0.001, 0.203], ["Ca", "1a", 0.5301, 0.0034, 0.8423], ["V", "1a", 0.0689, 0.3481, 0.9048], ["V", "1a", 0.0729, 0.6636, 0.1253], ["V", "1a", 0.213, 0.3395, 0.3649], ["V", "1a", 0.1996, 0.6598, 0.5897], ["V", "1a", 0.2542, 0.3439, 0.7102], ["V", "1a", 0.2697, 0.6677, 0.9248], ["V", "1a", 0.4, 0.3438, 0.1642], ["V", "1a", 0.4121, 0.6602, 0.3875], ["V", "1a", 0.4563, 0.342, 0.5067], ["V", "1a", 0.4646, 0.6686, 0.7286], ["V", "1a", 0.6025, 0.3434, 0.9649], ["V", "1a", 0.6095, 0.663, 0.1845], ["V", "1a", 0.6635, 0.3508, 0.3026], ["V", "1a", 0.6561, 0.6649, 0.5278], ["V", "1a", 0.7865, 0.3443, 0.7685], ["V", "1a", 0.8005, 0.6665, 0.9839], ["V", "1a", 0.8658, 0.3433, 0.1027], ["V", "1a", 0.8798, 0.6424, 0.3272], ["V", "1a", 0.9892, 0.3589, 0.5661], ["V", "1a", 1.0015, 0.6615, 0.7882], ["O", "1a", 0.0425, 0.1642, 0.5828], ["O", "1a", 0.0803, 0.4056, 0.7989], ["O", "1a", 0.1676, 0.1637, 0.9123], ["O", "1a", 0.112, 0.6474, 1.0195], ["O", "1a", 0.1297, 0.4006, 0.1315], ["O", "1a", 0.1495, 0.6024, 0.3584], ["O", "1a", 0.1129, 0.8469, 0.5839], ["O", "1a", 0.1506, 0.3577, 0.4747], ["O", "1a", 0.1708, 0.6145, 0.6971], ["O", "1a", 0.2569, 0.8537, 0.9163], ["O", "1a", 0.2746, 0.1508, 0.3764], ["O", "1a", 0.2928, 0.3874, 0.602], ["O", "1a", 0.3081, 0.6346, 0.8199], ["O", "1a", 0.3255, 0.1601, 0.7365], ["O", "1a", 0.3333, 0.4078, 0.9346], ["O", "1a", 0.3325, 0.8455, 0.3886], ["O", "1a", 0.3595, 0.3708, 0.2676], ["O", "1a", 0.3425, 0.6094, 0.1545], ["O", "1a", 0.3759, 0.6101, 0.4973], ["O", "1a", 0.4121, 0.8552, 0.7326], ["O", "1a", 0.4554, 0.1613, 0.1697], ["O", "1a", 0.4919, 0.3932, 0.3973], ["O", "1a", 0.5203, 0.4035, 0.737], ["O", "1a", 0.5024, 0.6449, 0.6256], ["O", "1a", 0.5604, 0.6091, 0.9576], ["O", "1a", 0.5377, 0.157, 0.5053], ["O", "1a", 0.5436, 0.8452, 0.1762], ["O", "1a", 0.5602, 0.3688, 0.068], ["O", "1a", 0.5762, 0.6103, 0.2934], ["O", "1a", 0.5972, 0.8532, 0.5157], ["O", "1a", 0.6515, 0.1583, 0.961], ["O", "1a", 0.6938, 0.3946, 0.1932], ["O", "1a", 0.7176, 0.6418, 0.4196], ["O", "1a", 0.7184, 0.3998, 0.5365], ["O", "1a", 0.7474, 0.1624, 0.3092], ["O", "1a", 0.7317, 0.6083, 0.7585], ["O", "1a", 0.7592, 0.3766, 0.8721], ["O", "1a", 0.7384, 0.8511, 0.9639], ["O", "1a", 0.7781, 0.6189, 0.0888], ["O", "1a", 0.8291, 0.8365, 0.3125], ["O", "1a", 0.8046, 0.1574, 0.7795], ["O", "1a", 0.8972, 0.3889, 0.9959], ["O", "1a", 0.9191, 0.6341, 0.2152], ["O", "1a", 0.8999, 0.8468, 0.7808], ["O", "1a", 0.9236, 0.4152, 0.3319], ["O", "1a", 0.9377, 0.1565, 0.1084], ["O", "1a", 0.9456, 0.5868, 0.5622], ["O", "1a", 0.9496, 0.3594, 0.6791], ["O", "1a", 0.9809, 0.6142, 0.8974], ["O", "1a", 1.0214, 0.8523, 0.1174]], "relaxed_in": "r²SCAN+U (U = 1 eV on V)", "starting_structure": "a calculated one from the Materials Project"}, "ground_state": {"method": "r²SCAN+U", "program": "dft", "energy_above_hull_meV_per_atom": 56, "magnetic_order": "ferromagnetic", "kind_of_order_is_decided_in_this_method": false}, "notes_on_the_results": {"notes": ["The conduction band comes within 0.02 eV of its bottom at Γ too.", "Electrons, whose edge lies at the zone-boundary point k = (0.5, 0.5, 0): 81 mₑ at 3° from a, 190 at 15° from the normal to the ac plane and 210 at 10° from the normal to the ab plane, with a harmonic mean of 130. Their band comes within 0.02 eV of that edge at Γ, where the gap counts as direct. Their density-of-states mass, that of one band with both spins which would hold as many carriers as all their valleys do, is 11.1 mₑ. At the edge's own wavevector, the next band of its spin lies 0.05 eV higher. Among the states within 0.1 eV of the edge, that vertical distance falls to about 0.01 eV. The other spin's edge lies about 0.37 eV higher.", "The valence band comes within 0.02 eV of its top at Γ too.", "Holes, whose edge lies at the zone-boundary point k = (0, 0, 0.5): 47.2 mₑ along a, 920 at 5° from the normal to the ac plane and 8000 normal to the ab plane, with a harmonic mean of 130. Their band comes within 0.02 eV of that edge at Γ, where the gap counts as direct. Their density-of-states mass, that of one band with both spins which would hold as many carriers as all their valleys do, is 8.63 mₑ. At the edge's own wavevector, the next band of its spin lies 0.08 eV lower. Among the states within 0.1 eV of the edge, that vertical distance falls to about 0.05 eV. The other spin's edge lies about 2.21 eV lower.", "The gap of these bands, 0.58 eV, is well under HSE06's, 1.72, but HSE06 can overstate the gaps of such compounds, so either may be the nearer.", "The real crystal may be a metal, without these band edges.", "The interpolation failed our checks on a uniform k-mesh of 64 points, so these masses are from one of 180, with any finer points near the band edges.", "The remaining notes are on the crystal's structure and ground state.", "The crystal's relaxation moved far from the starting structure.", "The magnetic order is undecided, since the lowest states are too close to rank with confidence."], "on_the_method": {"known_error": "We have no test on magnets or on bands as narrow as its electrons' and holes', whose masses depend strongly on the functional and the U, and whose real carriers often hop as small polarons."}}, "run_times": {"this_property": ["r²SCAN+U single point with band energies, 14 runs (76 atoms, 48 k-points, spin-polarised): from 3.3 min (bands at 40 k-points) to 29 min (bands at 150 k-points) on 16 vCPUs, summing to 4.3 h.", "BoltzTraP2, band interpolation and Boltzmann transport, 2 runs (76 atoms, 19 bands): 4 s (34 irreducible k-points) and 6 s (502 irreducible k-points) on 4 vCPUs (AMD EPYC).", "Together these used 68 vCPU-hours."]}}